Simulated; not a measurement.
{"formula": "PdTe5", "space_group": "P2/m", "property": "optical response and colour of a metal", "method": {"name": "r²SCAN+rVV10", "program": "dft", "known_error": "In our tests on 21 metals, its reflectance near 633 nm missed the measured one by 4 percentage points in the median, but by 19 to 28 in copper, TiN and AuAl₂, and in an earlier test by 38 in VN."}, "notes": ["The spectrum is that of independent particles, without local fields or spin–orbit coupling. The free electrons' damping isn't calculated, but taken as 0.1 eV. The transitions between bands are smeared by 0.1 eV, and their lifetimes, which would smooth peaks and dips, are left out.", "A reflectance is a flat surface's at normal incidence, and the colour is that of its mirror reflection in daylight. They and ε are means over polarisations. The film is free-standing and has that mean ε, and the sunlight is AM1.5G. The sphere is far smaller than the wavelength, and a value for a range is a mean over photon energy.", "The lowest plasmon is taken as the first energy at which ε₁ rises through zero with an ε₂ under 2, or under 5 if that zero is sharp. The strongest peak of energy loss can lie far higher. Over 8 eV ε₁ often grazes zero, so the plasmon can be many eV wide, and another zero could have counted. Its energy hasn't been tested against measurement."], "structure": {"cell": {"a": 5.151, "b": 4.136, "c": 8.07, "beta": 90.84}, "sites": [["Pd", "1a", 0, 0, 0], ["Te", "1f", 0, 0.5, 0.5], ["Te", "2m", 0.275, 0, 0.2877], ["Te", "2n", 0.2983, 0.5, 0.8784]], "relaxed_in": "r²SCAN+rVV10", "starting_structure": "a calculated one from the Alexandria database"}, "values": {"unscreened_plasma_energy_of_free_electrons_eV": 5.12, "least_unscreened_plasma_energy_over_polarisations_eV": 2.22, "polarisation_of_plasmon_and_onset": "in the direction in which the crystal conducts best", "lowest_plasmon_eV": 17.66, "interband_onset_eV": null, "reflectance_percent": {"450 nm": 73, "550 nm": 74, "633 nm": 77, "650 nm": 77}, "permittivity_at_633_nm": {"ε1": -18, "ε2": 19}, "interband_ε2": {"0.5 eV": 103, "0.75 eV": 101, "1 eV": 56, "1.25 eV": 38, "1.5 eV": 34, "2 eV": 18, "3 eV": 7.3, "5 eV": 2.6}, "plasmonic_quality_−ε1/ε2_at_633_nm": 0.96, "colour_CIELAB": {"L*": 89, "a*": 1, "b*": 1, "C*": 2}, "sunlight_absorbed_by_an_opaque_piece_percent": 24, "daylight_through_a_10_nm_film_percent": 22, "width_of_hyperbolic_range_eV": 0.18, "absorption_of_a_small_sphere_in_water_um2_per_um3": {"400 to 700 nm": 13, "700 to 1350 nm": 1.9}, "mean_interband_ε2_from_800_to_2500_nm": 65}, "ground_state": {"method": "r²SCAN+rVV10", "program": "dft", "energy_above_hull_meV_per_atom": 29, "magnetic_order": "none"}, "notes_on_the_results": {"notes": ["The free electrons' plasma energy is 5.12 eV (6.2 at 39° from a, 5.9 along b and 2.2 at 40° from c). The plasmon is given for light polarised in the direction in which the crystal conducts best. That polarisation's ε₁ first rises through zero at 6.33 eV, but with an ε₂ of 2.7 that is too damped to count as a plasmon. With such a loss a zero counts only if its width is under a fifth of its energy, and this one's width is 2.02 eV. The lowest zero that is sharp, or has little loss, is the plasmon at 17.66 eV.", "Up to 8 eV, the mean ε₂ of the transitions between bands has a local peak of 113 at 0.6 eV. For light polarised in the direction in which the crystal conducts best, the ε₂ of the transitions between bands is already over 1 at 0.3 eV, the lowest energy that is looked at, so no onset is given. A clear window, in which it stays under 1 just above the plasmon, is looked for only where the plasmon lies under 5 eV.", "At 633 nm, by axis, ε is −27 + 15i at 41° from a, −23 + 13i along b and −5.2 + 29i at 42° from c. Depending on the polarisation, the reflectance runs from 64 to 84%, a contrast of 20 points.", "Between 0.5 and 5 eV, a small sphere of it in water absorbs with its most prominent peak at 4.91 eV, where its cross-section for each volume is 153 μm² per μm³ and ε is −3.3 + 1.9i for the polarisation that absorbs most. The sphere's plasmon needs ε₁ near −3.5 and a small ε₂.", "From 0.91 eV to 1.09 eV the crystal is hyperbolic: ε₁ is negative for one polarisation and positive for another, and in both larger in size than ε₂. The loss matters least at 1.01 eV, where ε is −77 + 62i along b and 37 + 30i at 39° from c. Its lower end is set by the negative ε₁, and just beyond it ε is −89 + 90i along b. Its upper end is set by the positive ε₁, and just beyond it ε is 34 + 34i at 39° from c."]}, "run_times": {"this_property": ["r²SCAN+rVV10 single point with independent-particle optics (6 atoms, 336 k-points, 53 empty bands): 74 min on 4 vCPUs (AMD EPYC)."]}}